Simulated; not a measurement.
{"formula": "ZnGa2GeN4", "space_group": "I-42m", "property": "point defect", "of": {"defect": "Si on Ga's site"}, "method": {"name": "r²SCAN supercell at one k-point, searched from several starting structures in PBEsol, corrected for its size, and set against HSE06's band edges", "program": "VASP 6.6.1, with our DFT code for the band edges and the permittivity, and pydefect 0.10.1 for the correction", "known_error": "Twenty donors' levels were 0.15 eV from measured ones on average, but the seven deeper than 0.1 eV were 0.4 off and the worst 1.4; formation energies were 0.5 eV off for Schottky and Frenkel pairs, nearly all in halides, and a like calculation of neutral oxygen vacancies was 0.8 eV off."}, "notes": ["Charges from +1 to −1 were calculated, in a supercell of 80 atoms whose images lie 10.0 Å apart. There, at one mean-value k-point, away from Γ, VASP relaxed nine defect structures with PBEsol, and then, with r²SCAN, the best at each charge that the defect held. A relaxation stops, often at its first step in the second functional, once it is predicted to gain under 4 meV more in the first or 8 meV in the second, and that gain is counted. One that runs out of steps may have up to 50 meV left. The size correction (after Kumagai and Oba) uses a static permittivity of 9.9 to 10.1 by axis.", "The remaining notes are on the crystal's structure and ground state.", "The gap in r²SCAN is typically 20 to 30% too narrow, by our tests."], "caution": "Some of these results are doubtful; see the notes after them.", "values": {"host_band_gap_eV": 2.99, "stable_charges": [1, 0], "transition_levels": [{"charges": "+1/0", "above_valence_band_eV": 2.96, "below_conduction_band_eV": 0.03, "kind": "shallow donor"}], "formation_energy_with_fermi_level_at_valence_band_top_eV": {"+1": -1.44, "0": 1.53}, "formation_energy_with_fermi_level_in_mid_gap_eV": 0.06, "growth_for_these_energies": {"chemical_potentials_from_elements_at_0_K_eV": {"Si": -2.52, "Ga": -0.63}, "in_equilibrium_with": ["the phases into which the crystal would decompose, in its place", "elemental Ge", "elemental Zn", "solid GaN from the Materials Project", "solid ZnGeN₂ from the Materials Project", "solid ZnSiN₂ from the Materials Project"]}}, "structure": {"cell": {"a": 4.524, "c": 8.867}, "sites": [["Zn", "2a", 0, 0, 0], ["Ga", "4d", 0, 0.5, 0.25], ["Ge", "2b", 0, 0, 0.5], ["N", "8i", 0.234, 0.234, 0.3748]], "relaxed_in": "r²SCAN", "starting_structure": "a calculated one from the Alexandria database"}, "ground_state": {"method": "r²SCAN", "program": "our DFT code", "energy_above_hull_meV_per_atom": 6, "magnetic_order": "none"}, "notes_on_the_results": {"notes": ["Aligned by the mean electrostatic potential, HSE06's valence-band top lies 0.61 eV below r²SCAN's, and its conduction-band bottom 0.28 eV above r²SCAN's, whose gap is 2.11 eV with the supercell's settings. Unless it is said below, a deep level stays put while those edges move, so its depth changes by that edge's shift.", "The level (+1/0) is shallow: no deeper state of its electron was found by a search that began in PBEsol, and a hydrogen-like model with a calculated band mass of 0.19 free-electron masses binds it by roughly 0.026 eV.", "At a charge of +1, it has 4 N at 1.77 Å, where Ga had 4 N at 1.95 Å.", "By these energies the crystal can't form from N₂ at 1000 K and 1 bar (−1.03 eV for N), so, of the growths that its competing phases allow, the one that needs the least of that gas is taken, whether or not it is the best. These energies put the crystal 6 meV per atom above its competing phases of other formulas, which is within the functional's error, so it is taken as level with them, which narrows the chemical potentials' range or fixes them.", "At a charge of −1 the extra electrons spread widely from each of the search's usual starting structures that settled in PBEsol, whose conduction band lies too low. So three distorted starting structures were relaxed again at a k-point where that band lies 1.04 eV higher. None gave a settled structure with those electrons localised in the gap. A DX centre isn't ruled out.", "With the Fermi level less than 1.44 eV above the valence-band top its energy is below zero, so it would form until it had pushed the Fermi level back.", "Only the nearest neighbours are listed, so longer bonds may be left out. HSE06 often makes so wide a gap too narrow, by a few tenths of an eV or, in the widest, by over 2 eV, so levels may lie further from one edge or both than is given, and one just inside the true gap may be missed. The edges' error also passes into the formation energies of charged states, and of those with a shallow or localised carrier."]}, "run_times": {"this_property": ["Our DFT code, r²SCAN single point (8 atoms, 5×5×5 k-mesh): 7 s on 4 vCPUs (AMD EPYC).", "Our DFT code, HSE06 single point (8 atoms, 5×5×5 k-mesh): 13 s on 16 vCPUs (AMD EPYC).", "Our DFT code, r²SCAN single point with band energies (8 atoms, 245 k-points, bands at 4 k-points): 8 s on 4 vCPUs (AMD EPYC).", "Our DFT code, r²SCAN DFPT Γ-point phonons, permittivity and Born charges with their ground state (8 atoms, 147 k-points, further k-points of its own for the field's response): 83 s on 4 vCPUs (Intel Xeon Platinum 8488C).", "pydefect, finite-size charge corrections, 8 runs: 2 to 3 s each on 4 vCPUs (Intel Xeon), summing to 17 s.", "Its runs, timed or not, include those on the perfect crystal, and any on an element, but not those behind its hull of competing phases."]}}